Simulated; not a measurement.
{"series": "on α-cristobalite SiO₂(101) with 4.9 single silanols per nm²: first LaCp₃ binds at O–H and loses Cp as CpH; then H₂O replaces the grafted group's Cp with OH, releasing CpH (twice); and in this step MMe₃ binds at the grafted group's O–H and loses Me as CH₄", "what_changes": "the central atom M", "about": "These values are gathered from the members' own records, and the series may have further members that aren't given here. A pair of members is compared in the methods that have both. The methods disagree on it if two put it in opposite orders, each by more than any stated margin, and it's otherwise too close to tell if one is within that margin. Signs are counted likewise. A percentage is null where the mean size is within the margin. Agreement between methods doesn't show that they're right.", "quantities": [{"quantity": "the barrier from the lowest earlier minimum on the surface to the saddle, in eV", "methods_and_checks": [{"for": ["Al (monomer)", "Ga"], "about": "Plane-wave PAW DFT on slabs in VASP 6.6.1, with no zero-point terms. A learned potential proposed the structures, r²SCAN+rVV10 converged them, and any other method is a single point on those. This sort of step missed our check against measurements. Against 4 measured apparent activation energies, of silanes with silica's OH and of water with Al–CH₃, with zero-point terms added, r²SCAN+rVV10 was off by 0.27 eV on average (31% of their mean size), and too low in 2. On the same structures the error was 0.26 eV (30%) in HSE06-D3(BJ), 0.28 eV (33%) in rev-vdW-DF2, 0.48 eV (56%) in RPBE. Of 5 differences over 0.3 eV between those cases, r²SCAN+rVV10 had the right sign in 3, and was off by 0.45 eV (55%) on average. One reference was measured in supercritical CO₂, and one is our slope through two measured rates. No barrier of a metal precursor, or on a nitride, was checked. As a rough test of energies, one molecule's ligand exchanges in r²SCAN+rVV10 released this share of a whole cycle's measured heat, which includes the film's condensation: 72% for Al₂O₃. These checks, and any counts of repeated searches, are from calculations in our DFT code, another code. On our DFT code's structures for 81 cases, VASP's barriers and energies differed from that code's by a mean 0.016 eV in r²SCAN+rVV10 (1.4% of their mean size), by 0.009 eV or less in HSE06-D3(BJ) and RPBE (under 1%), and by 0.031 eV in rev-vdW-DF2 (3%). In the 38 quickest of 64 cases that were repeated whole, r²SCAN+rVV10's values differed by a median 0.013 eV (1%). But three of those searches ended with another path or site, and had values up to fourfold, or 1.5 eV, apart. RPBE has no dispersion term, so can put a state that dispersion binds, as it does a large adsorbed molecule, far too high. The methods' agreement is therefore also counted without it."}, {"for": ["In"], "about": "Plane-wave PAW DFT on slabs in VASP 6.6.1, with no zero-point terms. A learned potential proposed the structures, r²SCAN+rVV10 converged them, and any other method is a single point on those. This sort of step missed our check against measurements. Against 4 measured apparent activation energies, of silanes with silica's OH and of water with Al–CH₃, with zero-point terms added, r²SCAN+rVV10 was off by 0.27 eV on average (31% of their mean size), and too low in 2. On the same structures the error was 0.26 eV (30%) in HSE06-D3(BJ), 0.28 eV (33%) in rev-vdW-DF2, 0.48 eV (56%) in RPBE. Of 5 differences over 0.3 eV between those cases, r²SCAN+rVV10 had the right sign in 3, and was off by 0.45 eV (55%) on average. One reference was measured in supercritical CO₂, and one is our slope through two measured rates. No barrier of a metal precursor, or on a nitride, was checked. As a rough test of energies, one molecule's ligand exchanges in r²SCAN+rVV10 released this share of a whole cycle's measured heat, which includes the film's condensation: 72% for Al₂O₃. These checks, and any counts of repeated searches, are from calculations in our DFT code, another code. On our DFT code's structures for 81 cases, VASP's barriers and energies differed from that code's by a mean 0.016 eV in r²SCAN+rVV10 (1.4% of their mean size), by 0.009 eV or less in HSE06-D3(BJ) and RPBE (under 1%), and by 0.031 eV in rev-vdW-DF2 (3%). In the 38 quickest of 64 cases that were repeated whole, r²SCAN+rVV10's values differed by a median 0.013 eV (1%). But three of those searches ended with another path or site, and had values up to fourfold, or 1.5 eV, apart. RPBE has no dispersion term, so can put a state that dispersion binds, as it does a large adsorbed molecule, far too high. The methods' agreement is therefore also counted without it. A value “on a cluster” is a hybrid's on the slab, corrected to the named method on a cluster that is cut from it, and so isn't independent of that hybrid's."}], "agreement": {"margin": 0.03, "all methods but RPBE and ωB97M-V on a cluster": {"on_each_pair's_order": {"agree": 3, "disagree": 0}}, "all methods": {"on_each_pair's_order": {"agree": 2, "disagree": 0, "too_close_to_tell": 1}}, "HSE06-D3(BJ) against r²SCAN+rVV10": {"on_each_pair's_order": {"agree": 3, "disagree": 0}, "mean_difference": -0.0233, "mean_absolute_difference_as_percent_of_the_mean_size": 2.0}, "rev-vdW-DF2 against r²SCAN+rVV10": {"on_each_pair's_order": {"agree": 3, "disagree": 0}, "mean_difference": -0.12, "mean_absolute_difference_as_percent_of_the_mean_size": 10.3}, "RPBE against r²SCAN+rVV10": {"on_each_pair's_order": {"agree": 2, "disagree": 0, "too_close_to_tell": 1}, "mean_difference": -0.387, "mean_absolute_difference_as_percent_of_the_mean_size": 33.0}}}, {"quantity": "the largest rise on the whole way from the reactants to the products, any desorption included, in eV", "methods_and_checks": [{"for": ["Al (monomer)", "Ga"], "about": "Plane-wave PAW DFT on slabs in VASP 6.6.1, with no zero-point terms. A learned potential proposed the structures, r²SCAN+rVV10 converged them, and any other method is a single point on those. This sort of step missed our check against measurements. Against 4 measured apparent activation energies, of silanes with silica's OH and of water with Al–CH₃, with zero-point terms added, r²SCAN+rVV10 was off by 0.27 eV on average (31% of their mean size), and too low in 2. On the same structures the error was 0.26 eV (30%) in HSE06-D3(BJ), 0.28 eV (33%) in rev-vdW-DF2, 0.48 eV (56%) in RPBE. Of 5 differences over 0.3 eV between those cases, r²SCAN+rVV10 had the right sign in 3, and was off by 0.45 eV (55%) on average. One reference was measured in supercritical CO₂, and one is our slope through two measured rates. No barrier of a metal precursor, or on a nitride, was checked. As a rough test of energies, one molecule's ligand exchanges in r²SCAN+rVV10 released this share of a whole cycle's measured heat, which includes the film's condensation: 72% for Al₂O₃. These checks, and any counts of repeated searches, are from calculations in our DFT code, another code. On our DFT code's structures for 81 cases, VASP's barriers and energies differed from that code's by a mean 0.016 eV in r²SCAN+rVV10 (1.4% of their mean size), by 0.009 eV or less in HSE06-D3(BJ) and RPBE (under 1%), and by 0.031 eV in rev-vdW-DF2 (3%). In the 38 quickest of 64 cases that were repeated whole, r²SCAN+rVV10's values differed by a median 0.013 eV (1%). But three of those searches ended with another path or site, and had values up to fourfold, or 1.5 eV, apart. RPBE has no dispersion term, so can put a state that dispersion binds, as it does a large adsorbed molecule, far too high. The methods' agreement is therefore also counted without it."}, {"for": ["In"], "about": "Plane-wave PAW DFT on slabs in VASP 6.6.1, with no zero-point terms. A learned potential proposed the structures, r²SCAN+rVV10 converged them, and any other method is a single point on those. This sort of step missed our check against measurements. Against 4 measured apparent activation energies, of silanes with silica's OH and of water with Al–CH₃, with zero-point terms added, r²SCAN+rVV10 was off by 0.27 eV on average (31% of their mean size), and too low in 2. On the same structures the error was 0.26 eV (30%) in HSE06-D3(BJ), 0.28 eV (33%) in rev-vdW-DF2, 0.48 eV (56%) in RPBE. Of 5 differences over 0.3 eV between those cases, r²SCAN+rVV10 had the right sign in 3, and was off by 0.45 eV (55%) on average. One reference was measured in supercritical CO₂, and one is our slope through two measured rates. No barrier of a metal precursor, or on a nitride, was checked. As a rough test of energies, one molecule's ligand exchanges in r²SCAN+rVV10 released this share of a whole cycle's measured heat, which includes the film's condensation: 72% for Al₂O₃. These checks, and any counts of repeated searches, are from calculations in our DFT code, another code. On our DFT code's structures for 81 cases, VASP's barriers and energies differed from that code's by a mean 0.016 eV in r²SCAN+rVV10 (1.4% of their mean size), by 0.009 eV or less in HSE06-D3(BJ) and RPBE (under 1%), and by 0.031 eV in rev-vdW-DF2 (3%). In the 38 quickest of 64 cases that were repeated whole, r²SCAN+rVV10's values differed by a median 0.013 eV (1%). But three of those searches ended with another path or site, and had values up to fourfold, or 1.5 eV, apart. RPBE has no dispersion term, so can put a state that dispersion binds, as it does a large adsorbed molecule, far too high. The methods' agreement is therefore also counted without it. A value “on a cluster” is a hybrid's on the slab, corrected to the named method on a cluster that is cut from it, and so isn't independent of that hybrid's."}], "agreement": {"margin": 0.03, "all methods but RPBE and ωB97M-V on a cluster": {"on_each_pair's_order": {"agree": 3, "disagree": 0}}, "all methods": {"on_each_pair's_order": {"agree": 2, "disagree": 0, "too_close_to_tell": 1}}, "HSE06-D3(BJ) against r²SCAN+rVV10": {"on_each_pair's_order": {"agree": 3, "disagree": 0}, "mean_difference": -0.0233, "mean_absolute_difference_as_percent_of_the_mean_size": 2.0}, "rev-vdW-DF2 against r²SCAN+rVV10": {"on_each_pair's_order": {"agree": 3, "disagree": 0}, "mean_difference": -0.12, "mean_absolute_difference_as_percent_of_the_mean_size": 10.3}, "RPBE against r²SCAN+rVV10": {"on_each_pair's_order": {"agree": 2, "disagree": 0, "too_close_to_tell": 1}, "mean_difference": -0.387, "mean_absolute_difference_as_percent_of_the_mean_size": 33.0}}}, {"quantity": "the saddle's energy from the gas, in eV"}, {"quantity": "the adsorption energy, in eV"}, {"quantity": "the reaction energy, in eV"}]}